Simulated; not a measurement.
{"formula": "RbSmO2", "space_group": "R-3m", "property": "doping limits", "method": {"name": "r²SCAN supercells of the charged native defects, at one k-point, corrected for their size, and set against HSE06's band edges", "program": "VASP 6.6.1, with our DFT code for the band edges and the permittivity, and pydefect 0.10.1 for the correction", "known_error": "Where two crystals' limits differed by 0.75 eV or more, the one with the lower value had reached the higher measured carrier density in 26 of 26 p-type pairs, mostly against three oxides, and 36 of 47 n-type ones, and in wide gaps the limits can be too hopeful by 0.7 eV or more."}, "notes": ["The limits are from vacancies of Rb, Sm and O; interstitial Rb, Sm and O; the antisites O on Rb, O on Sm, Rb on O, Sm on O, Sm on Rb and Rb on Sm. Net charges are in brackets, with any spin. With its electrons paired, each is taken at its usual charges, or, if it has none, at growing charges of both signs, up to one that is too great for it, and beyond 4 only as far as its ions' full charges lead. Unpaired electrons are tried where one of those states has a level for them. A listed state needn't be the defect's stable one anywhere in the gap, and at a high charge may include carriers that the host traps beside it. The supercell has 48 atoms, and its images lie 9.9 Å apart. There, at one mean-value k-point, away from Γ, VASP relaxed 68 defect structures with PBEsol, and then, with r²SCAN, each defect's best at each charge that it held. A relaxation stops, often at its first step in the second functional, once it is predicted to gain under 4 meV more in the first or 8 meV in the second, and that gain is counted. One that runs out of steps may have up to 50 meV left. The size correction (after Kumagai and Oba) uses a static permittivity of 10.3 to 19.0 by axis.", "A limit is the Fermi level at which the first of these native defects costs nothing, and says nothing of whether a dopant dissolves or is shallow.", "The remaining notes are on the crystal's structure and ground state.", "Sm is calculated as trivalent, with its 4f electrons held in the core, so their moment and levels are left out. Its PAW file is pslibrary's, regenerated with an added f projector that was set by agreement with VASP.", "Sm's empty 4f level may really lie below the conduction band, and narrow the gap.", "The gap in r²SCAN is usually too narrow, unless a real 4f level lies inside it."], "caution": "Some of these results are doubtful; see the notes after them.", "structure": {"cell": {"a": 3.582, "c": 19.619}, "sites": [["Rb", "3a", 0, 0, 0], ["Sm", "3b", 0, 0, 0.5], ["O", "6c", 0, 0, 0.2267]], "relaxed_in": "r²SCAN", "starting_structure": "a measured one from the Crystallography Open Database"}, "values": {"host_band_gap_eV": 4.93, "p_type_limit_above_valence_band_eV": 0.53, "n_type_limit_below_conduction_band_eV": 0.88, "growth_for_these_limits": "the best for each doping"}, "ground_state": {"method": "r²SCAN", "program": "our DFT code", "energy_above_hull_meV_per_atom": 0, "magnetic_order_without_4f_moments": "none"}, "notes_on_the_results": {"notes": ["Aligned by the mean electrostatic potential, HSE06's valence-band top lies 0.72 eV below r²SCAN's, and its conduction-band bottom 0.28 eV above r²SCAN's, whose gap is 3.93 eV with the supercell's settings. The 4f electrons of Sm are held in the core, so any band edge, level or trapping that they would bring is left out. The chemical potentials are bounded by the crystal's competing phases, calculated in our DFT code with r²SCAN at 0 K, and by O₂ at 1000 K and 1 bar, with free energies from CODATA and the NIST-JANAF tables. Any lower form of its own formula is ignored.", "p-type limit: 0.53 eV, counted from the valence-band top into the gap. With the Fermi level there, the O vacancy (2+) costs nothing. This is in the growth that favours p-type doping most, with chemical potentials, counted from the elements at 0 K, of −1.15 eV for Rb, −8.10 eV for Sm and −1.10 eV for O, in equilibrium with O₂ gas at 1000 K and 1 bar and solid Rb₂O₂ from the Materials Project.", "In that growth, with the Fermi level at the valence-band top, the formation energies, in the order in which the donors would pin it, are −1.06 eV for the O vacancy (2+), −0.96 eV for Sm on Rb (2+), 0.28 eV for Rb on O (3+), 1.26 eV for interstitial Sm (3+), 3.69 eV for Sm on O (4+, spin 1/2), 4.74 eV for Sm on O (5+), 1.61 eV for the O vacancy (+, spin 1/2), 2.03 eV for interstitial Rb (+), 4.32 eV for Rb on O (2+, spin 1/2), 6.91 eV for Sm on O (3+), 5.21 eV for interstitial Sm (2+, spin 1/2), 4.71 eV for O on Sm (+, spin 1), 10.53 eV for Sm on O (2+, spin 1/2), 9.28 eV for Rb on O (+, spin 1) and 16.02 eV for Sm on O (+, spin 2). Where a defect costs more at a greater charge, by these energies it never takes that charge with the Fermi level in the gap. Around the O vacancy (2+), its 3 nearest Sm (at first 2.38 Å away) move about 0.25 Å outwards.", "n-type limit: 0.88 eV, counted from the conduction-band bottom into the gap. With the Fermi level there, the Rb vacancy (−) costs nothing. This is in the growth that favours n-type doping most, with chemical potentials, counted from the elements at 0 K, of 0.00 eV for Rb, −2.95 eV for Sm and −4.25 eV for O, in equilibrium with elemental Rb and solid Sm₂O₃ from the Materials Project.", "In that growth, with the Fermi level at the conduction-band bottom, the formation energies, in the order in which the acceptors would pin it, are −0.88 eV for the Rb vacancy (−), −0.81 eV for Rb on Sm (2−), −0.91 eV for the Sm vacancy (3−), 0.69 eV for O on Rb (3−), 1.60 eV for O on Sm (5−), 1.34 eV for interstitial O (2−), 2.96 eV for O on Sm (4−, spin 1/2), 2.02 eV for O on Rb (2−, spin 1/2), 3.32 eV for O on Sm (3−), 2.54 eV for the Sm vacancy (2−, spin 1/2), 2.82 eV for Rb on Sm (−, spin 1/2), 6.49 eV for O on Sm (2−, spin 1/2), 3.25 eV for interstitial O (−, spin 1/2), 3.50 eV for O on Rb (−), 11.98 eV for Sm on O (3−), 9.63 eV for Rb on O (2−, spin 1/2), 11.53 eV for Sm on O (2−, spin 1/2), 9.57 eV for Rb on O (−), 9.94 eV for O on Sm (−, spin 1) and 11.49 eV for Sm on O (−). Where a defect costs more at a greater charge, by these energies it never takes that charge with the Fermi level in the gap. Around the Rb vacancy (−), its 6 nearest O (at first 2.94 Å away) move about 0.1 Å outwards, and its 6 nearest Rb (at first 3.58 Å away) move about 0.15 Å inwards.", "HSE06 often falls short in a gap this wide. DD-RSH-CAM, a hybrid whose exact exchange follows the crystal's screening in r²SCAN, puts the band edges 6.5 eV apart, by our DFT code and without spin–orbit coupling. In oxides that is often 0.5 eV or more too wide. With its edges in place of HSE06's, the same defects would give a p-type limit of 1.63 eV and an n-type limit of 1.37 eV. In our tests on four oxides and nitrides, published n-type limits lay within about 0.2 eV of DD-RSH-CAM's, and three p-type ones between the two hybrids'.", "O on Rb (+), O on Sm (3+) and O on Sm (2+) are left out, since each doesn't hold that charge here, and takes electrons from the valence band or from distant atoms. Rb on O (3−) is left out, since it doesn't hold that charge here, and gives electrons to the conduction band or to distant atoms. Whether a defect holds a charge was tested only in PBEsol or r²SCAN, so a state that is left out might be held with the Fermi level between r²SCAN's band edge and HSE06's. The p-type limit lies beyond r²SCAN's own band edge, so such a state could pin the Fermi level sooner. A hole or an electron in a wide orbital that is made of a band's own states is taken to move with that band's edge from r²SCAN to HSE06. The formation energies above include that change, which is 0.28 eV for Rb on O (+, spin 1).", "Another form of this crystal is 1 meV per atom lower, so this one may be unstable to a distortion that this supercell can't hold."]}, "run_times": {"this_property": ["Our DFT code, r²SCAN single point (4 atoms, 196 k-points): 5 s on 4 vCPUs (Intel Xeon).", "Our DFT code, HSE06 single point with band energies (4 atoms, 81 k-points, bands at 3 k-points): 22 s on 16 vCPUs (Intel Xeon).", "Our DFT code, r²SCAN single point with band energies (4 atoms, 256 k-points, bands at 4 k-points): 4 s on 4 vCPUs (Intel Xeon).", "Our DFT code, r²SCAN DFPT Γ-point phonons, permittivity and Born charges with their ground state (4 atoms, 196 k-points, 256-point k-mesh for the field's response in a reduced basis, 672-point k-mesh for the sum of the electric susceptibility): 3.6 min on 4 vCPUs (Intel Xeon).", "pydefect, finite-size charge corrections, 109 runs: 2 s each on 4 vCPUs, summing to 3.6 min.", "Our DFT code, r²SCAN DFPT permittivity and Born charges with their ground state (4 atoms, 196 k-points, 256-point k-mesh for the field's response in a reduced basis, 672-point k-mesh for the sum of the electric susceptibility): 92 s on 4 vCPUs (AMD EPYC).", "Our DFT code, RPA@r²SCAN dielectric matrix at one q-point with its ground state (4 atoms, 16 k-points, 652 empty bands, 150 eV screening cutoff): 8 s on 4 vCPUs (Intel Xeon).", "Our DFT code, DD-RSH-CAM single point (4 atoms, 81 k-points): 13 s on 16 vCPUs (Intel Xeon).", "Our DFT code, DD-RSH-CAM's screened stand-in single point with band energies (4 atoms, 81 k-points, bands at 3 k-points): 20 s on 16 vCPUs (Intel Xeon).", "Its runs, timed or not, include those on the perfect crystal, and any on an element, but not those behind its hull of competing phases."]}}